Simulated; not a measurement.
{"formula": "TaNb2AlB8", "space_group": "P6/mmm", "property": "orbital make-up of the electronic states", "method": {"name": "r²SCAN, with Löwdin's projections of the states", "program": "our DFT code", "known_error": "In our tests on 61 crystals, our DFT code and VASP agreed within 0.05 eV on a centre and 1 point on a share nine times in ten, but another choice of orbitals often changes a share by 10 to 60% of itself, and typically moves a centre by 0.1 eV, or by 0.3 for an early metal's d and 0.7 for a metal's p."}, "notes": ["Our DFT code projects the states on free atoms' orbitals, made orthogonal by Löwdin's method, and our own script averages over energy, so counts and shares are approximate.", "A shell's centre is the mean energy of the middle 80% of its filled states, over all its element's atoms, and its marks are the means around their 10% and 90% points. Its count includes its share of the bonds, so a formally empty shell has one too.", "Energies are from the Fermi level, and states are counted down to −17 eV. A shell may have gaps between its marks, so its centre is a mean and needn't be a level. Weight in a distant band can pull a mark far out, and the centre too.", "Densities of states are of both spins, and are converged to about 5%, except beside narrow peaks and in dips. Those at the Fermi level are averaged over about 0.1 eV, so beside a steep edge they take in its tail.", "The rest of the states lies in shells that aren't named, such as most elements' outer s, or in no orbital, as between the atoms. Most metals' empty p shells aren't projected on, so their neighbours' counts and shares take in part of that weight.", "These states are calculated without spin–orbit coupling, which would split Ta 5d."], "values": {"filled_shells": {"Ta 5d": {"electrons_per_atom": 3.9, "centre_eV": -5.06, "lower_mark_eV": -10.7, "upper_mark_eV": -1.0}, "Nb 4d": {"electrons_per_atom": 4.1, "centre_eV": -4.19, "lower_mark_eV": -9.5, "upper_mark_eV": -0.7}, "Al 3p": {"electrons_per_atom": 1.4, "centre_eV": -8.72, "lower_mark_eV": -13.8, "upper_mark_eV": -3.4}, "B 2p": {"electrons_per_atom": 2.6, "centre_eV": -6.16, "lower_mark_eV": -11.0, "upper_mark_eV": -2.7}}, "states_at_the_fermi_level_per_eV_per_atom": 0.25, "mean_states_per_eV_per_atom_in_ranges_from_the_fermi_level": {"−1.5 to 0 eV": 0.17, "−0.3 to 0 eV": 0.23, "0 to 0.3 eV": 0.24, "0 to 1.5 eV": 0.31}, "shares_at_the_fermi_level_percent": {"Nb 4d": 49, "B 2p": 25, "Ta 5d": 21, "Al 3p": 1, "the rest": 5}, "states_at_the_fermi_level_per_eV_per_atom_of_its_element": {"Ta 5d": 0.63, "Nb 4d": 0.74, "Al 3p": 0.031, "B 2p": 0.094}}, "structure": {"cell": {"a": 3.052, "c": 13.481}, "sites": [["Ta", "1a", 0, 0, 0], ["Nb", "2e", 0, 0, 0.2451], ["Al", "1b", 0, 0, 0.5], ["B", "4h", "1/3", "2/3", 0.1234], ["B", "4h", "1/3", "2/3", 0.3802]], "relaxed_in": "r²SCAN", "starting_structure": "a calculated one, made by putting other elements into a structure from the Materials Project or the Crystallography Open Database and relaxing it with the learned potential PET-OMat"}, "ground_state": {"method": "r²SCAN", "program": "our DFT code", "energy_above_hull_meV_per_atom": 55, "magnetic_order": "none"}, "notes_on_the_results": {"notes": ["Within 1.5 eV of the Fermi level the density of states, per eV and atom and averaged over about 0.1 eV, is highest (0.38) at +0.75 eV. Within 1.5 eV of the Fermi level it is lowest (0.11) at −1.20 eV."]}, "run_times": {"this_property": ["Our DFT code, r²SCAN single point with density of states (12 atoms, 507 k-points, 3,125-point k-mesh for the density of states): 8 s on 16 vCPUs (AMD EPYC)."]}}